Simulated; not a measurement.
{"formula": "PdPtGa", "space_group": "Pnma", "property": "relaxed structure and formation energy", "method": {"name": "r²SCAN", "program": "our DFT code", "known_error": "On alloys and other crystals with few anions or none in our tests, it missed measured formation enthalpies by 0.05 eV per atom and volumes by 1.5% on average. Its competing phases and elements may have used any of our builds. Put on one zero, their energies agreed within 0.13 meV per atom in nine of ten, but about one magnetic run in fifty ended in another state."}, "notes": ["A learned potential took the relaxation's first steps, and DFT finished it. No distortion of lower symmetry was looked for, except any that an order of spins or orbitals brings, so the crystal may be unstable against one.", "The values with spin–orbit coupling rest on a further run, with no atom moved. All the others leave it out. In our tests on six compounds, our DFT code and VASP differed by 0.01 eV per atom on average in the coupling's effect on the formation energy.", "The hull is built from a list of measured and predicted phases of these elements, in the same method. Most of those were relaxed by a learned potential and then loosely by DFT, which in a few left the potential's cell as it was.", "In our tests the cohesive energies of 22 transition metals missed by 0.4 eV per atom on average, and a compound carries its elements' errors in proportion.", "The states at the Fermi level are averaged over about 0.1 eV.", "The formation energy is relative to fcc Pd (ferromagnetic in r²SCAN, unlike the real metal; the moments lower that metal by about 10 meV per Pd atom), fcc Pt and α-Ga.", "Our list of phases has no other structure of this formula, so none was compared."], "structure": {"cell": {"a": 5.606, "b": 4.057, "c": 7.804}, "sites": [["Pd", "4c", 0.0418, 0.25, 0.2028], ["Pt", "4c", 0.1625, 0.25, 0.5664], ["Ga", "4c", 0.2109, 0.25, 0.8896]], "relaxed_in": "r²SCAN", "before_relaxation": {"source": "a calculated one from the Alexandria database", "space_group": "Pnma", "cell": {"a": 5.648, "b": 4.092, "c": 7.893}, "sites": [["Pd", "4c", 0.0424, 0.25, 0.2042], ["Pt", "4c", 0.1635, 0.25, 0.5662], ["Ga", "4c", 0.2095, 0.25, 0.8893]]}}, "values": {"formation_energy_eV_per_atom": -0.641, "energy_above_hull_meV_per_atom": 0, "cohesive_energy_eV_per_atom": 4.85, "band_gap_eV": 0.0, "states_at_fermi_level_per_eV_per_atom": 0.41, "unenhanced_sommerfeld_coefficient_mJ_per_K2_per_mol_of_atoms": 0.98, "density_g_per_cm3": 13.89, "volume_Å3_per_atom": 14.79, "magnetic_order": "none", "formation_energy_with_spin_orbit_eV_per_atom": -0.618, "band_gap_with_spin_orbit_eV": 0.0, "states_at_fermi_level_with_spin_orbit_per_eV_per_atom": 0.43, "dimensions_of_bonding": 3, "is_polar": false, "nearest_neighbours_Å": {"Pt–Ga": 2.54, "Pd–Ga": 2.58}, "neighbours": {"Pd": "5 Ga (2 at 2.58, 1 at 2.62 and 2 at 2.86 Å), 6 Pt at 2.83 to 2.99 Å and 2 Pd at 2.90 Å", "Pt": "5 Ga (1 at 2.54, 3 at 2.55 and 1 at 3.09 Å), 6 Pd at 2.83 to 2.99 Å and 2 Pt at 2.92 Å", "Ga": "5 Pt (1 at 2.54, 3 at 2.55 and 1 at 3.09 Å) and 5 Pd (2 at 2.58, 1 at 2.62 and 2 at 2.86 Å)"}, "shortest_distances_of_other_pairs_Å": {"Ga–Ga": 3.55}, "lowest_mixture_of_other_formulas": [{"formula": "PdPt3Ga2", "space_group": "Pmc2_1", "share_of_atoms": 0.667, "formation_energy_eV_per_atom": -0.61, "structure_is_by_analogy": true}, {"formula": "Pd2Ga", "space_group": "Pnma", "share_of_atoms": 0.333, "formation_energy_eV_per_atom": -0.645, "structure_is_from": "the Materials Project"}], "energy_above_that_mixture_meV_per_atom": -19}, "notes_on_the_results": {"notes": ["The relaxed crystal is itself among the listed phases, one from Alexandria.", "No lower state came from starting with parallel spins."]}, "run_times": {"relaxation_and_ground_state": ["The learned potential PET-MAD, first guess at the structure, which DFT may not use (12 atoms): 10 s on 4 vCPUs (Intel Xeon).", "Our DFT code, r²SCAN single point, 5 runs (12 atoms): from 17 s (200 k-points, light settings) to 43 s (490 k-points) on 4 vCPUs (AMD EPYC), summing to 2.3 min.", "Our DFT code, r²SCAN relaxation, 2 runs (12 atoms): 14 s (210 k-points, 5 steps) and 16 s (490 k-points, 4 steps) on 16 vCPUs (AMD EPYC).", "Our DFT code, r²SCAN single point with band energies (12 atoms, 240 k-points, bands at 240 k-points): 14 s on 16 vCPUs (AMD EPYC).", "Our DFT code, r²SCAN single point with density of states (12 atoms, 108 k-points, 864-point k-mesh for the density of states): 13 s on 16 vCPUs (AMD EPYC).", "Our DFT code, r²SCAN+SOC single point with density of states (12 atoms, 108 k-points, 864-point k-mesh for the density of states): 37 s on 16 vCPUs (AMD EPYC).", "Together these used 35 vCPU-minutes."]}}